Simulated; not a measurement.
{"formula": "RbK3(TeO3)2", "space_group": "P321", "property": "spin–orbit splittings at the band edges", "method": {"name": "r²SCAN with spin–orbit coupling", "program": "dft", "known_error": "In our tests on 11 semiconductors with no atom heavier than tellurium, r²SCAN's split-off energies were typically 5% under the measured ones (in Carrier and Wei, arXiv:cond-mat/0403409), while its gaps are usually too narrow, and its spin splittings have had only one test against measurement (Sakano et al., arXiv:1205.3005)."}, "notes": ["The bands, and so the gap, were made self-consistent with spin–orbit coupling, with no atom moved.", "The remaining notes are on the crystal's structure and ground state.", "The gap in r²SCAN is typically 20 to 30% too narrow, by our tests."], "structure": {"cell": {"a": 6.336, "c": 7.323}, "sites": [["Rb", "1a", 0, 0, 0], ["K", "1b", 0, 0, 0.5], ["K", "2d", "1/3", "2/3", 0.3781], ["Te", "2d", "1/3", "2/3", 0.8424], ["O", "6g", 0.1076, 0.726, 0.7256]], "relaxed_in": "r²SCAN", "starting_structure": "a calculated one from the Open Quantum Materials Database"}, "values": {"r²SCAN_gap_without_the_coupling_eV": 3.81, "r²SCAN_gap_with_the_coupling_eV": 3.8, "valence_top_at": "A", "conduction_bottom_at": "K", "valence_spin_splitting_meV": 0, "valence_spin_splitting_coefficient_α_eV_Å": "under 0.05", "conduction_spin_splitting_meV": 0}, "ground_state": {"method": "r²SCAN", "program": "dft", "energy_above_hull_meV_per_atom": 13, "magnetic_order": "none"}, "notes_on_the_results": {"notes": ["Without the coupling, neither edge is a threefold level that lies clear of the other bands, so no split-off energy is given.", "Spins at the valence edge: the band's two branches lie within 1 meV of each other. Near A they have no splitting that is linear in k, or one with a coefficient under 0.05 eV Å. The fit gives about 0.005, which is too small to be resolved here.", "Spins at the conduction edge: the band's two branches lie within 1 meV of each other. The edge is a valley away from the k-points at which time reversal makes them meet, so it has no linear coefficient. Of such points the band comes nearest to the edge at A, 325 meV higher, near which its branches part by 2αk, with α of 0.18 eV Å along [0 0 1] and next to nothing across it."]}, "run_times": {"this_property": ["r²SCAN+SOC single point with band energies (12 atoms, 4×4×4 k-mesh, with a search for the band edges over many further k-points): 25 s on 16 vCPUs (Intel Xeon)."]}}